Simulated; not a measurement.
{"formula": "Y2GeCl8", "space_group": "C2/m", "property": "Bader charges", "method": {"name": "r²SCAN+rVV10, with Bader's analysis of the density", "program": "our DFT code", "known_error": "In our tests on over 100 crystals, our DFT code's and VASP's mean charges of an element differed by 0.01 e in the median, and by about 0.3 e at most, in perchlorates, where our DFT code's match a calculation with all the electrons."}, "notes": ["Sites are numbered by element in the order of the structure's list, and are given only where an element's atoms differ by 0.05 e or more.", "A Bader charge is not an oxidation state: in a salt it's usually smaller, and in an alloy it also counts how the atoms share the space.", "Our own script averages the atoms' charges, and gives any maximum of the density on a bond between two like atoms of a non-metal or metalloid to those atoms.", "The remaining notes are on the crystal's structure and ground state.", "The gap of a halide in r²SCAN+rVV10 is typically 25 to 35% too narrow, by our tests."], "structure": {"cell": {"a": 20.082, "b": 3.813, "c": 7.152, "beta": 93.08}, "sites": [["Y", "4i", 0.3414, 0, 0.6695], ["Ge", "2a", 0, 0, 0], ["Cl", "4i", 0.111, 0, 0.5399], ["Cl", "4i", 0.1341, 0, 0.0448], ["Cl", "4i", 0.2596, 0, 0.3148], ["Cl", "4i", 0.4832, 0, 0.747]], "relaxed_in": "r²SCAN+rVV10", "starting_structure": "a calculated one from the Alexandria database"}, "values": {"mean_charges_e": {"Y": 2.18, "Ge": 1.19, "Cl": -0.69}, "charges_of_unlike_sites_e": {"Cl1": -0.7, "Cl2": -0.7, "Cl3": -0.74, "Cl4": -0.63}, "mean_basin_volumes_Å3": {"Y": 14.0, "Ge": 16.3, "Cl": 28.5}}, "ground_state": {"method": "r²SCAN+rVV10", "program": "our DFT code", "energy_above_hull_meV_per_atom": 47, "magnetic_order": "none"}, "run_times": {"this_property": ["Our DFT code, r²SCAN+rVV10 single point with Bader charges (11 atoms, 144 k-points): 9 s on 16 vCPUs (Intel Xeon)."]}}